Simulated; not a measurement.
{"formula": "WMo2Te6", "space_group": "P3m1", "property": "band gap", "method": {"name": "HSE06, without phonons or spin–orbit coupling, but for the values that name the coupling", "program": "dft", "known_error": "In our tests on 150 semiconductors to which it gave 1 to 4 eV, HSE06 missed the measured gap by 0.3 eV on average, and was up to about 1 eV too narrow in ionic ones."}, "notes": ["HSE06's band edges were sought on its k-mesh, at points where the ground state's bands lie at or near their edges, and where its own levels pointed to a narrower gap. So a place that symmetry doesn't fix is usually taken from those bands, and is only rough.", "The change that spin–orbit coupling makes to the gap is from HSE06 made self-consistent with it.", "In our tests on 16 gaps under 4 eV, HSE06 with the coupling was 0.2 eV narrower than measured on average, and it can be 1 eV narrower in an ionic crystal.", "Coordinates of k are in the reciprocal axes of the conventional cell."], "structure": {"cell": {"a": 3.54, "c": 22.029}, "sites": [["W", "1a", 0, 0, 0], ["Mo", "1a", 0, 0, 0.3557], ["Mo", "1b", "1/3", "2/3", 0.6777], ["Te", "1a", 0, 0, 0.5962], ["Te", "1a", 0, 0, 0.7592], ["Te", "1b", "1/3", "2/3", 0.0816], ["Te", "1b", "1/3", "2/3", 0.2743], ["Te", "1b", "1/3", "2/3", 0.4372], ["Te", "1b", "1/3", "2/3", 0.9183]], "relaxed_in": "r²SCAN+rVV10", "starting_structure": "a calculated one from the Alexandria database"}, "values": {"band_gap_eV": 1.22, "gap_type": "indirect", "valence_top_at": "H", "conduction_bottom_at": "near k = (0.2, 0.2, 0)", "least_direct_gap_eV": 1.31, "least_direct_gap_at": "H", "band_gap_with_spin_orbit_eV": 0.87, "least_direct_gap_with_spin_orbit_eV": 0.93}, "ground_state": {"method": "r²SCAN+rVV10", "program": "dft", "energy_above_hull_meV_per_atom": 22, "band_gap_eV": 0.93, "band_gap_with_spin_orbit_eV": 0.67, "magnetic_order": "none"}, "run_times": {"this_property": ["HSE06 single point with band energies, 2 runs (9 atoms): 21 s (25 k-points, bands at 1 k-point) and 1.9 min (144 k-points, bands at 5 k-points) on 16 vCPUs (AMD EPYC).", "HSE06 single point (9 atoms, 144 k-points): 2.9 min on 16 vCPUs (AMD EPYC).", "HSE06+SOC single point with band energies (9 atoms, 25 k-points, bands at 1 k-point): 2.8 min on 16 vCPUs (AMD EPYC).", "Together these used 2.1 vCPU-hours."]}}